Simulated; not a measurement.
{"formula": "MgHg2CdTe4", "space_group": "I-42m", "property": "second-order optical susceptibility", "method": {"name": "r²SCAN perturbation theory to third order, for the electrons at low frequency with the ions held, on the structure from r²SCAN+rVV10", "program": "The DFT code, with our own scripts for the figures over directions", "known_error": "In our tests on CdTe, ZnGeP₂, GaAs and ZnO, whose gaps in r²SCAN are under 1.5 eV, the largest entries were 1.2, 1.2, 1.35 and 3.2 times those measured with infrared light (ZnO's by Zu et al., arXiv:2304.14532), and a smaller entry was far rougher."}, "notes": ["The response has local fields but no excitons, and keeps r²SCAN's own gap, which is about 0.7 eV on its k-mesh, though a mesh can miss the band edges.", "d is half of χ⁽²⁾, in Voigt's notation with x, y and z along a, b and c. Symmetry, and Kleinman's at low frequency, gives the entries that aren't listed, and all change sign in the inverted crystal.", "A powder's d is Kurtz and Perry's root mean square over orientations, which ignores phase matching. The largest d is a size, without its sign.", "A direction in square brackets is a lattice vector's.", "If spin–orbit coupling, which this response leaves out, makes the real gap narrower than r²SCAN's is without it, the electrons' response is probably larger, and if it closes or inverts the gap these values don't hold.", "The tests that give the known error had no compound of Hg.", "The remaining notes are on the crystal's structure and ground state.", "The ground state's two gaps alone don't show whether spin–orbit coupling has inverted the bands.", "Without spin–orbit coupling, a narrow gap in r²SCAN+rVV10 of a compound of Sb, Te, Hg or Tl can be too wide as well as too narrow.", "With spin–orbit coupling a gap in r²SCAN+rVV10 is usually too narrow, unless the bands are inverted, so it needn't be nearer the real one than the gap without."], "structure": {"cell": {"a": 6.513, "c": 12.954}, "sites": [["Mg", "2a", 0, 0, 0], ["Hg", "4d", 0, 0.5, 0.25], ["Cd", "2b", 0, 0, 0.5], ["Te", "8i", 0.2475, 0.2475, 0.1231]], "relaxed_in": "r²SCAN+rVV10", "starting_structure": "a calculated one from the Alexandria database"}, "values": {"powder_d_pm_per_V": 121, "largest_d_with_pump_and_harmonic_polarised_alike_pm_per_V": 165, "light_polarised_for_that_d": "along [221]", "d_pm_per_V": {"d14": 143}, "refractive_indices_for_light_polarised": {"across c": 3.003, "along c": 2.948}, "miller_ratio_pm_per_V": 0.243}, "ground_state": {"method": "r²SCAN+rVV10", "program": "dft", "energy_above_hull_meV_per_atom": 11, "magnetic_order": "none"}, "notes_on_the_results": {"notes": ["Miller's ratio is the powder's d over the cube of the mean linear susceptibility. The run bounds its own numerical error at 0.03 pm/V in an entry of d."]}, "run_times": {"this_property": ["r²SCAN DFPT Raman tensors and χ⁽²⁾ with their ground state (8 atoms, 4×4×4 k-mesh, 7×7×7 k-mesh for the density and further k-points of its own for the field's response): 13 min on 16 vCPUs (AMD EPYC)."]}}